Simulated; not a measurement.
{"formula": "LuMn6Sn6", "space_group": "P6/mmm", "property": "magnetic ground state among collinear orders", "method": {"name": "r²SCAN", "program": "dft", "known_error": "On metals of V to Ni other than oxides and halides in our tests, it told rightly whether a magnet has a net moment or is an antiferromagnet in 82 of 96, made strong magnets' net moments 14% too large on average, and gave moments to 13 of 22 that have no magnetic order. Its competing phases and elements may have used one too. Put on one zero, their energies agreed within 0.13 meV per atom in nine of ten, but about one magnetic run in fifty ended in another state."}, "notes": ["The moments are spins alone, and a site's is that within a sphere whose radius is about 0.4 of its atom's shortest bond.", "A label such as Sn2 counts that element's sites, in the structure's order.", "The values with spin–orbit coupling rest on a further run, with no atom moved and the spins started along c. All the others leave it out.", "r²SCAN puts grey tin, the reference for Sn, about 0.1 eV per atom too far below white tin, the metal (against the real difference in Mehl et al., arXiv:2010.07168). So a metal's formation energy can be about 0.1 eV too high for each Sn atom, as our fit to measured intermetallics also finds, with a wide scatter. That changes its energy above the hull only where elemental Sn is a competing phase.", "Plain r²SCAN's moments in the antiferromagnetic metals that we tested were about right where the measured ones are large, but 1 to 2 μB too high where those are about 2 μB or less. Plain r²SCAN also gives moments, small or large, to many metals that have no magnetic order.", "r²SCAN's large moments on Mn made several metals' volumes over 5% too large in our tests."], "caution": "Some of these results are doubtful; see the notes after them.", "structure": {"cell": {"a": 5.612, "c": 9.073}, "sites": [["Lu", "1a", 0, 0, 0], ["Mn", "6i", 0.5, 0, 0.2467], ["Sn", "2c", "1/3", "2/3", 0], ["Sn", "2d", "1/3", "2/3", 0.5], ["Sn", "2e", 0, 0, 0.3365]], "relaxed_in": "r²SCAN", "starting_structure": "a calculated one from the Materials Project"}, "values": {"magnetic_order": "antiferromagnetic", "kind_of_order_is_decided_in_this_method": true, "net_moment_μB_per_formula_unit": 0.0, "site_moments_μB": {"Mn": [3.61, -3.61, 3.52, -3.52], "Sn2": [0.08, -0.08]}, "with_spin_orbit": {"sizes_of_spin_moments_μB": {"Mn": 3.55}}, "without_it_on_the_same_k_points": {"sizes_of_spin_moments_μB": {"Mn": 3.55}}, "list_of_orders": [{"order": "the ground state's order (spins opposed in 1/3 of the Mn–Mn pairs at 2.82 Å, 2/3 at 4.49 Å and 1/3 at 4.61 Å)", "energy_meV_per_magnetic_atom": -1.5}, {"order": "spins opposed in none of the Mn–Mn pairs at 2.82 Å, all at 4.49 Å and none at 4.61 Å", "energy_meV_per_magnetic_atom": -1.1}, {"order": "parallel spins", "energy_meV_per_magnetic_atom": 0}, {"order": "spins opposed in none of the Mn–Mn pairs at 2.82 Å, all at 4.49 Å and all at 4.61 Å", "energy_meV_per_magnetic_atom": 25}]}, "measured": ["The measured magnetic order is antiferromagnetic, in a flat spiral of ferromagnetic (001) layers, at 2 K, by neutron diffraction (Venturini et al., Journal of Alloys and Compounds, 1996).", "The measured ordered moment of its Mn atoms is about 2.15 μB, at 2 K, by neutron diffraction (Venturini et al., Journal of Alloys and Compounds, 1996).", "A real order can be non-collinear, or repeat over a longer distance than any of the few arrangements that are calculated.", "An ordered moment that is measured by neutrons includes the orbital part, and in an antiferromagnet is lowered by zero-point fluctuations of the spins, while a calculated one is the spin within a sphere."], "ground_state": {"method": "r²SCAN", "program": "dft", "energy_above_hull_meV_per_atom": 1}, "notes_on_the_results": {"notes": ["By their coarse meshes of k-points, the list's energies can be several meV off.", "Spins are opposed in 1/3 of the Mn–Mn pairs at 2.81 Å. The spins form (101) layers 2.1 Å apart, two up and two down.", "This is the lowest state found from 14 collinear starts. The list's distances and energies, per Mn, are from rougher runs with fewer k-points, on the structure relaxed from parallel spins. With the two compared states relaxed and with the full k-points, this state lies 8.1 meV per Mn below parallel spins. The list leaves out further states, from +26 up.", "In its magnetic order, a distortion strains the crystal by up to 0.6% and shifts atoms by up to 0.03 Å, which is averaged out in the structure that is given."]}}